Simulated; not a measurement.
{"formula": "Cs2BaPb2S4", "space_group": "C2/m", "property": "orbital make-up of the electronic states", "method": {"name": "r²SCAN+rVV10, with Löwdin's projections of the states", "program": "our DFT code", "known_error": "In our tests on 61 crystals, our DFT code and VASP agreed within 0.05 eV on a centre and 1 point on a share nine times in ten, but another choice of orbitals often changes a share by 10 to 60% of itself, and typically moves a centre by 0.1 eV, or by 0.3 for an early metal's d and 0.7 for a metal's p."}, "notes": ["Our DFT code projects the states on free atoms' orbitals, made orthogonal by Löwdin's method, and our own script averages over energy, so counts and shares are approximate.", "A shell's centre is the mean energy of the middle 80% of its filled states, over all its element's atoms, and its marks are the means around their 10% and 90% points. Its count includes its share of the bonds, so a formally empty shell has one too.", "Energies are from the valence-band top, and states are counted down to −17 eV. A shell may have gaps between its marks, so its centre is a mean and needn't be a level. Weight in a distant band can pull a mark far out, and the centre too.", "The shares of the highest filled and the lowest empty state are means over any states that are degenerate with them. Those within 0.3 eV can differ, since a flatter band nearby can outweigh that state.", "The rest of the states lies in shells that aren't named, such as most elements' outer s, or in no orbital, as between the atoms. Most metals' empty p shells aren't projected on, so their neighbours' counts and shares take in part of that weight.", "The empty d shell of Ba is projected on for the shares, and not for the counts.", "The empty d shell of Cs isn't projected on, so the other atoms' shares take in part of that weight.", "The d shell of Ba is wide enough to take in part of the neighbours' states, so its weight in the filled states can be too high.", "These states are calculated without spin–orbit coupling, which would split Ba 5p, Cs 5p and Pb 6p.", "The remaining notes are on the crystal's structure and ground state.", "With spin–orbit coupling a gap in r²SCAN+rVV10 is usually too narrow, so it needn't be nearer the real one than the gap without."], "caution": "The crystal's structure or ground state is in some doubt; see the notes after the results.", "values": {"filled_shells": {"Cs 5p": {"electrons_per_atom": 6.0, "centre_eV": -8.41, "lower_mark_eV": -8.7, "upper_mark_eV": -8.0}, "Ba 5p": {"electrons_per_atom": 6.0, "centre_eV": -12.04, "lower_mark_eV": -12.9, "upper_mark_eV": -11.0}, "Pb 6s": {"electrons_per_atom": 1.8, "centre_eV": -7.25, "lower_mark_eV": -11.1, "upper_mark_eV": -2.0}, "Pb 6p": {"electrons_per_atom": 1.9, "centre_eV": null, "lower_mark_eV": null, "upper_mark_eV": -1.0}, "S 3p": {"electrons_per_atom": 5.0, "centre_eV": -1.57, "lower_mark_eV": -3.5, "upper_mark_eV": -0.6}}, "shares_within_0.3_eV_of_the_valence_band_top_percent": {"S 3p": 68, "Pb 6s": 19, "Pb 6p": 6, "Ba 5d": 3, "the rest": 4}, "shares_within_0.3_eV_of_the_conduction_band_bottom_percent": {"Pb 6p": 58, "S 3p": 18, "Pb 6s": 9, "Ba 5d": 1, "the rest": 14}, "shares_of_the_highest_filled_state_percent": {"S 3p": 74, "Pb 6s": 19, "Pb 6p": 3, "Ba 5d": 1, "the rest": 3}, "shares_of_the_lowest_empty_state_percent": {"Pb 6p": 58, "S 3p": 13, "Pb 6s": 7, "Ba 5d": 3, "the rest": 19}}, "structure": {"cell": {"a": 18.844, "b": 4.243, "c": 8.77, "beta": 118.4}, "sites": [["Cs", "4i", 0.1176, 0, 0.544], ["Ba", "2a", 0, 0, 0], ["Pb", "4i", 0.3134, 0, 0.9628], ["S", "4i", 0.1866, 0, 0.2354], ["S", "4i", 0.4608, 0, 0.2156]], "relaxed_in": "r²SCAN+rVV10", "starting_structure": "a calculated one from the Alexandria database"}, "ground_state": {"method": "r²SCAN+rVV10", "program": "our DFT code", "energy_above_hull_meV_per_atom": 8, "magnetic_order": "none"}, "notes_on_the_results": {"notes": ["Part of Pb 6p lies far down, among the s bands, which pull its lower mark down to −11.4 eV, and can pull its centre too, which comes out at −3.44 eV, so neither is given as a value.", "The highest energy at which Cs 5p holds most of the states is −8.08 eV, and the next band begins 0.30 eV above that. The highest energy at which Ba 5p holds most of the states is −11.88 eV, with no empty range between that and the next filled states.", "The remaining notes are on the crystal's structure and ground state.", "Spin–orbit coupling narrows the gap in r²SCAN+rVV10 little, if at all. In our tests on such compounds of Pb, Bi or Po, that gap was typically 20 to 30% narrower than HSE06's, which may itself be too wide."]}, "run_times": {"this_property": ["Our DFT code, r²SCAN+rVV10 single point with density of states, 2 runs (9 atoms, 144 k-points, 1,372-point k-mesh for the density of states): 60 to 65 s each on 16 vCPUs (Intel Xeon).", "Of these, the runs added for the analysis of the shells (methods run: r²SCAN+rVV10) used 16 vCPU-minutes.", "Of these, the runs added for the analysis of the band edges (methods run: r²SCAN+rVV10) used 17 vCPU-minutes.", "A calculation may also rest on runs that weren't added for it."]}}